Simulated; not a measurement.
{"formula": "SnNb6S8", "space_group": "P-3", "property": "relaxed structure and formation energy", "method": {"name": "r²SCAN", "program": "dft", "known_error": "On compounds other than oxides and halides in our tests, it missed measured formation enthalpies by 0.06 eV per atom and volumes by 1.6% on average. Its competing phases and elements may have used any of our builds. Put on one zero, their energies agreed within 0.13 meV per atom in nine of ten, but about one magnetic run in fifty ended in another state."}, "notes": ["A learned potential took the relaxation's first steps, and DFT finished it. No distortion of lower symmetry was looked for, except any that an order of spins or orbitals brings, so the crystal may be unstable against one.", "The values with spin–orbit coupling rest on a further run, with no atom moved. All the others leave it out.", "The hull is built from a list of measured and predicted phases of these elements, in the same method. Most of those were relaxed by a learned potential and then loosely by DFT, which in a few left the potential's cell as it was.", "In our tests the cohesive energies of 22 transition metals missed by 0.4 eV per atom on average, and a compound carries its elements' errors in proportion.", "The states at the Fermi level are averaged over about 0.1 eV.", "A label such as S1 counts that element's sites, in the structure's order.", "The formation energy is relative to grey Sn, bcc Nb and orthorhombic S₈.", "Our list of phases has no other structure of this formula, so none was compared.", "The relaxed crystal is itself among the listed phases, one from the Materials Project."], "structure": {"cell": {"a": 9.639, "c": 3.384}, "sites": [["Sn", "1a", 0, 0, 0], ["Nb", "6g", 0.1103, 0.4866, 0.249], ["S", "2d", "1/3", "2/3", 0.7494], ["S", "6g", 0.0562, 0.7146, 0.2509]], "relaxed_in": "r²SCAN", "before_relaxation": {"source": "a calculated one from the Materials Project", "space_group": "P-3", "cell": {"a": 9.649, "c": 3.411}, "sites": [["Sn", "1a", 0, 0, 0], ["Nb", "6g", 0.1124, 0.4871, 0.249], ["S", "2d", "1/3", "2/3", 0.7497], ["S", "6g", 0.0546, 0.7149, 0.2514]]}}, "values": {"formation_energy_eV_per_atom": -1.166, "energy_above_hull_meV_per_atom": 50, "cohesive_energy_eV_per_atom": 5.53, "band_gap_eV": 0.0, "states_at_fermi_level_per_eV_per_atom": 0.14, "unenhanced_sommerfeld_coefficient_mJ_per_K2_per_mol_of_atoms": 0.33, "density_g_per_cm3": 5.69, "volume_Å3_per_atom": 18.15, "magnetic_order": "none", "formation_energy_with_spin_orbit_eV_per_atom": -1.165, "band_gap_with_spin_orbit_eV": 0.0, "states_at_fermi_level_with_spin_orbit_per_eV_per_atom": 0.14, "dimensions_of_bonding": 3, "is_polar": false, "nearest_neighbours_Å": {"Nb–S": 2.47, "Sn–S": 3.17}, "neighbours": {"Sn": "6 S at 3.17 Å and 2 Sn at 3.38 Å", "Nb": "6 S at 2.47 to 2.68 Å and 2 Nb at 2.82 and 2.83 Å [NbS₆ octahedron, angles 80 to 111°]", "S1": "6 Nb at 2.60 Å", "S2": "4 Nb (2 at 2.47, 1 at 2.50 and 1 at 2.68 Å) and 1 Sn at 3.17 Å"}, "lowest_mixture_of_other_formulas": [{"formula": "Nb3S4", "space_group": "P6_3/m", "share_of_atoms": 0.933, "formation_energy_eV_per_atom": -1.303, "structure_is_from": "the Materials Project"}, {"formula": "Sn", "share_of_atoms": 0.067}], "energy_above_that_mixture_meV_per_atom": 50}, "notes_on_the_results": {"notes": ["Through its 6 S, Sn shares edges with 6 Nb, and corners with 12 Nb. Through its 6 S, Nb shares faces with 2 Nb, edges with 1 Sn and 4 Nb, and corners with 2 Sn and 8 Nb (Nb–S–Nb 126 to 135°).", "No lower state came from starting with parallel spins."]}, "run_times": {"relaxation_and_ground_state": ["The learned potential PET-MAD, first guess at the structure, which DFT may not use (15 atoms): 13 s on 4 vCPUs (AMD EPYC).", "r²SCAN single point, 2 runs (15 atoms): 7 s (144 k-points, light settings) and 14 s (45 k-points, spin-polarised) on 4 vCPUs (AMD EPYC).", "r²SCAN single point, 2 runs (15 atoms, 144 k-points, spin-polarised, light settings): 8 to 9 s each on 16 vCPUs (AMD EPYC).", "r²SCAN relaxation, 2 runs (15 atoms): 12 s (375 k-points, 2 steps) and 15 s (144 k-points, 8 steps) on 16 vCPUs.", "r²SCAN single point with band energies (15 atoms, 192 k-points, bands at 146 k-points): 11 s on 16 vCPUs (AMD EPYC).", "r²SCAN single point with density of states (15 atoms, 81 k-points, 648-point k-mesh for the density of states): 16 s on 16 vCPUs (AMD EPYC).", "r²SCAN+SOC single point with density of states (15 atoms, 81 k-points, 648-point k-mesh for the density of states): 30 s on 16 vCPUs (AMD EPYC).", "Together these used 29 vCPU-minutes."]}}